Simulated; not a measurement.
{"formula": "CaAc4S7", "space_group": "Cm", "property": "electric field gradients and quadrupole couplings", "method": {"name": "r²SCAN+rVV10", "program": "dft", "known_error": "In our tests on 74 crystals, 83 quadrupole couplings of various elements lay typically 10% from the measured ones, and within 25% four times in five, though small ones can be far off."}, "notes": ["The gradients are for atoms at rest. Vzz is the tensor's principal value of largest size. A coupling is the size of eQVzz/h, for the isotope's tabulated quadrupole moment Q (Stone, IAEA, INDC(NDS)-0833, 2021). A site's number counts its element's sites in the structure's order.", "The values leave out spin–orbit coupling.", "The remaining notes are on the crystal's structure and ground state.", "The gap in r²SCAN+rVV10 is typically 20 to 30% too narrow, by our tests."], "caution": "Some of these results are doubtful; see the notes after them.", "values": {"sites": {"Ca": {"Vzz_1e21_V_per_m2": -1.04, "asymmetry": 0.6, "isotope": "43Ca", "quadrupole_coupling_size_MHz": 1.03, "highest_NQR_line_MHz": 0.212}, "Ac1": {"Vzz_1e21_V_per_m2": -22.4, "asymmetry": 0.39}, "Ac2": {"Vzz_1e21_V_per_m2": -16.0, "asymmetry": 0.34}, "Ac3": {"Vzz_1e21_V_per_m2": -15.4, "asymmetry": 0.78}, "Ac4": {"Vzz_1e21_V_per_m2": -20.3, "asymmetry": 0.72}, "S1": {"Vzz_1e21_V_per_m2": -2.14, "asymmetry": 0.67, "Vzz_axis": "at 25° to its shortest bond (to Ac)", "isotope": "33S", "quadrupole_coupling_size_MHz": 3.59, "highest_NQR_line_MHz": 1.92}, "S2": {"Vzz_1e21_V_per_m2": -1.45, "asymmetry": 0.93, "Vzz_axis": "towards a neighbouring Ac", "isotope": "33S", "quadrupole_coupling_size_MHz": 2.44, "highest_NQR_line_MHz": 1.38}, "S3": {"Vzz_1e21_V_per_m2": -3.31, "asymmetry": 0.6, "Vzz_axis": "towards a neighbouring Ac", "isotope": "33S", "quadrupole_coupling_size_MHz": 5.55, "highest_NQR_line_MHz": 2.94}, "S4": {"Vzz_1e21_V_per_m2": -1.0, "asymmetry": 0.23, "Vzz_axis": "towards a neighbouring Ac", "isotope": "33S", "quadrupole_coupling_size_MHz": 1.68, "highest_NQR_line_MHz": 0.847}, "S5": {"Vzz_1e21_V_per_m2": 2.16, "asymmetry": 0.08, "Vzz_axis": "at 87° to its shortest bond (to Ca)", "isotope": "33S", "quadrupole_coupling_size_MHz": 3.62, "highest_NQR_line_MHz": 1.81}, "S6": {"Vzz_1e21_V_per_m2": -1.08, "asymmetry": 0.33, "Vzz_axis": "at 66° to its shortest bond (to Ac)", "isotope": "33S", "quadrupole_coupling_size_MHz": 1.81, "highest_NQR_line_MHz": 0.922}, "S7": {"Vzz_1e21_V_per_m2": -1.88, "asymmetry": 0.06, "Vzz_axis": "at 14° to its shortest bond (to Ca)", "isotope": "33S", "quadrupole_coupling_size_MHz": 3.15, "highest_NQR_line_MHz": 1.58}}}, "structure": {"cell": {"a": 13.917, "b": 4.185, "c": 12.176, "beta": 106}, "sites": [["Ca", "2a", 0, 0, 0], ["Ac", "2a", 0.1197, 0, 0.4172], ["Ac", "2a", 0.2276, 0, 0.8568], ["Ac", "2a", 0.4286, 0, 0.6307], ["Ac", "2a", 0.8143, 0, 0.2253], ["S", "2a", 0.077, 0, 0.6374], ["S", "2a", 0.16, 0, 0.1959], ["S", "2a", 0.3867, 0, 0.0748], ["S", "2a", 0.4596, 0, 0.3783], ["S", "2a", 0.5986, 0, 0.9104], ["S", "2a", 0.7796, 0, 0.4746], ["S", "2a", 0.8532, 0, 0.7818]], "relaxed_in": "r²SCAN+rVV10", "starting_structure": "a calculated one from the Alexandria database"}, "ground_state": {"method": "r²SCAN+rVV10", "program": "dft", "energy_above_hull_meV_per_atom": 67, "magnetic_order": "none"}, "notes_on_the_results": {"notes": ["By Löwdin's projections, S1's p orbital along the axis of Vzz holds 1.56 electrons, and the two across it 1.53 each on average; S3's p orbital along the axis of Vzz holds 1.62 electrons, and the two across it 1.58 each on average; S5's p orbital along the axis of Vzz holds 1.58 electrons, and the two across it 1.59 each on average. These counts move charge from anions to cations, so they compare only between sites with like neighbours, and to about 0.03 electron. In our tests an imbalance of under 0.2 electron followed the gradient poorly.", "We haven't compared a gradient at Ac1, Ac2, Ac3 and Ac4 with measurement, so the known error doesn't cover it.", "Where the asymmetry is near 1, Vzz's sign and axis say little."]}, "run_times": {"this_property": ["r²SCAN+rVV10 single point with electric field gradients (12 atoms, 120 k-points): 25 s on 16 vCPUs (Intel Xeon).", "r²SCAN+rVV10 single point (12 atoms, 120 k-points): 28 s on 16 vCPUs (Intel Xeon).", "Together these used 14 vCPU-minutes."]}}